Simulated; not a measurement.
{"formula": "C11H16ClNO2", "space_group": "P-1", "property": "electric field gradients and quadrupole couplings", "method": {"name": "r²SCAN+rVV10", "program": "dft", "known_error": "In our tests on 74 crystals, 83 quadrupole couplings of various elements lay typically 10% from the measured ones, and within 25% four times in five, though small ones can be far off."}, "notes": ["The gradients are for atoms at rest. Vzz is the tensor's principal value of largest size. A coupling is the size of eQVzz/h, for the isotope's tabulated quadrupole moment Q (Stone, IAEA, INDC(NDS)-0833, 2021). A site's number counts its element's sites in the structure's order.", "Our tests had no ²H, and no ¹⁴N in a molecule. Where water or a CH₃, NH₃ or NH₄ group turns, a measured coupling is an average, and can be far smaller.", "The remaining notes are on the crystal's structure and ground state.", "In a crystal of molecules, the gap in r²SCAN+rVV10 was typically 35 to 45% narrower than by G₀W₀ in our tests."], "caution": "Some of these results are doubtful; see the notes after them.", "structure": {"cell": {"a": 7.047, "b": 9.09, "c": 9.258, "alpha": 77.06, "beta": 82.02, "gamma": 72.28}, "sites": [["C", "2i", 0.0342, 0.2231, 0.0663], ["C", "2i", 0.0384, 0.1775, 0.233], ["C", "2i", 0.0357, 0.6839, 0.6876], ["C", "2i", 0.3143, 0.8308, 0.4966], ["C", "2i", 0.3146, 0.4666, 0.779], ["C", "2i", 0.3473, 0.5433, 0.297], ["C", "2i", 0.3856, 0.6782, 0.6001], ["C", "2i", 0.4123, 0.3992, 0.3911], ["C", "2i", 0.426, 0.7708, 0.1081], ["C", "2i", 0.475, 0.7558, 0.9449], ["C", "2i", 0.4857, 0.6142, 0.2105], ["H", "2i", 0.0344, 0.4079, 0.2584], ["H", "2i", -0.002, 0.7216, 0.572], ["H", "2i", 0.0435, 0.9108, 0.7282], ["H", "2i", 0.1314, 0.1369, 0.8896], ["H", "2i", 0.1927, 0.1158, 0.2593], ["H", "2i", 0.191, 0.8331, 0.4355], ["H", "2i", 0.1889, 0.6042, 0.2919], ["H", "2i", 0.1963, 0.4221, 0.8428], ["H", "2i", 0.2632, 0.9295, 0.5558], ["H", "2i", 0.2663, 0.8245, 0.1286], ["H", "2i", 0.3082, 0.3438, 0.4636], ["H", "2i", 0.3658, 0.3, 0.0773], ["H", "2i", 0.3938, 0.6821, 0.9178], ["H", "2i", 0.4393, 0.8499, 0.4184], ["H", "2i", 0.4337, 0.8714, 0.872], ["H", "2i", 0.504, 0.8484, 0.1334], ["O", "2i", 0.0549, 0.6475, -0.0005], ["O", "2i", 0.1391, 0.1054, 1.0007], ["N", "2i", 0.2536, 0.6083, 0.6887], ["Cl", "2i", 0.1527, 0.1762, 0.6732]], "relaxed_in": "r²SCAN+rVV10", "starting_structure": "a measured one from the Crystallography Open Database"}, "values": {"sites": {"C1": {"Vzz_1e21_V_per_m2": 3.77, "asymmetry": 0.8}, "C2": {"Vzz_1e21_V_per_m2": 0.96, "asymmetry": 0.85}, "C3": {"Vzz_1e21_V_per_m2": 4.04, "asymmetry": 0.38}, "C4": {"Vzz_1e21_V_per_m2": 1.48, "asymmetry": 0.26}, "C5": {"Vzz_1e21_V_per_m2": -3.65, "asymmetry": 0.56}, "C6": {"Vzz_1e21_V_per_m2": 4.26, "asymmetry": 0.07}, "C7": {"Vzz_1e21_V_per_m2": -3.33, "asymmetry": 0.57}, "C8": {"Vzz_1e21_V_per_m2": 2.95, "asymmetry": 0.3}, "C9": {"Vzz_1e21_V_per_m2": -1.08, "asymmetry": 0.98}, "C10": {"Vzz_1e21_V_per_m2": 0.86, "asymmetry": 0.41}, "C11": {"Vzz_1e21_V_per_m2": 3.17, "asymmetry": 0.12}, "H1": {"Vzz_1e21_V_per_m2": 2.67, "asymmetry": 0.1, "isotope": "2H", "quadrupole_coupling_size_MHz": 0.184, "highest_NQR_line_MHz": 0.143}, "H2": {"Vzz_1e21_V_per_m2": 2.51, "asymmetry": 0.08, "isotope": "2H", "quadrupole_coupling_size_MHz": 0.174, "highest_NQR_line_MHz": 0.134}, "H3": {"Vzz_1e21_V_per_m2": 2.58, "asymmetry": 0.04, "isotope": "2H", "quadrupole_coupling_size_MHz": 0.178, "highest_NQR_line_MHz": 0.136}, "H4": {"Vzz_1e21_V_per_m2": 2.58, "asymmetry": 0.12, "isotope": "2H", "quadrupole_coupling_size_MHz": 0.178, "highest_NQR_line_MHz": 0.139}, "H5": {"Vzz_1e21_V_per_m2": 2.73, "asymmetry": 0.05, "isotope": "2H", "quadrupole_coupling_size_MHz": 0.189, "highest_NQR_line_MHz": 0.144}, "H6": {"Vzz_1e21_V_per_m2": 2.65, "asymmetry": 0.05, "isotope": "2H", "quadrupole_coupling_size_MHz": 0.183, "highest_NQR_line_MHz": 0.14}, "H7": {"Vzz_1e21_V_per_m2": 2.64, "asymmetry": 0.05, "isotope": "2H", "quadrupole_coupling_size_MHz": 0.182, "highest_NQR_line_MHz": 0.139}, "H8": {"Vzz_1e21_V_per_m2": 2.67, "asymmetry": 0.13, "isotope": "2H", "quadrupole_coupling_size_MHz": 0.185, "highest_NQR_line_MHz": 0.145}, "H9": {"Vzz_1e21_V_per_m2": 2.57, "asymmetry": 0.04, "isotope": "2H", "quadrupole_coupling_size_MHz": 0.177, "highest_NQR_line_MHz": 0.135}, "H10": {"Vzz_1e21_V_per_m2": 2.73, "asymmetry": 0.03, "isotope": "2H", "quadrupole_coupling_size_MHz": 0.189, "highest_NQR_line_MHz": 0.143}, "H11": {"Vzz_1e21_V_per_m2": 2.66, "asymmetry": 0.07, "isotope": "2H", "quadrupole_coupling_size_MHz": 0.184, "highest_NQR_line_MHz": 0.141}, "H12": {"Vzz_1e21_V_per_m2": 2.82, "asymmetry": 0.03, "isotope": "2H", "quadrupole_coupling_size_MHz": 0.195, "highest_NQR_line_MHz": 0.148}, "H13": {"Vzz_1e21_V_per_m2": 2.81, "asymmetry": 0.02, "isotope": "2H", "quadrupole_coupling_size_MHz": 0.194, "highest_NQR_line_MHz": 0.147}, "H14": {"Vzz_1e21_V_per_m2": 2.69, "asymmetry": 0.06, "isotope": "2H", "quadrupole_coupling_size_MHz": 0.186, "highest_NQR_line_MHz": 0.142}, "H15": {"Vzz_1e21_V_per_m2": 2.77, "asymmetry": 0.02, "isotope": "2H", "quadrupole_coupling_size_MHz": 0.191, "highest_NQR_line_MHz": 0.144}, "H16": {"Vzz_1e21_V_per_m2": 2.7, "asymmetry": 0.02, "isotope": "2H", "quadrupole_coupling_size_MHz": 0.187, "highest_NQR_line_MHz": 0.141}, "O1": {"Vzz_1e21_V_per_m2": -14.7, "asymmetry": 0.05, "isotope": "17O", "quadrupole_coupling_size_MHz": 9.12, "highest_NQR_line_MHz": 2.73}, "O2": {"Vzz_1e21_V_per_m2": 12.6, "asymmetry": 0.23, "isotope": "17O", "quadrupole_coupling_size_MHz": 7.78, "highest_NQR_line_MHz": 2.31}, "N": {"Vzz_1e21_V_per_m2": -2.58, "asymmetry": 0.16, "isotope": "14N", "quadrupole_coupling_size_MHz": 1.27, "highest_NQR_line_MHz": 1.01}, "Cl": {"Vzz_1e21_V_per_m2": 2.92, "asymmetry": 0.28, "Vzz_axis": "towards a neighbouring H", "isotope": "35Cl", "quadrupole_coupling_size_MHz": 5.77, "highest_NQR_line_MHz": 2.92}}}, "ground_state": {"method": "r²SCAN+rVV10", "program": "dft", "energy_above_hull_meV_per_atom": 136, "magnetic_order": "none"}, "notes_on_the_results": {"notes": ["By Löwdin's projections, Cl's p orbital along the axis of Vzz holds 1.84 electrons, and the two across it 1.93 each on average. These counts move charge from anions to cations, so they compare only between sites with like neighbours, and to about 0.03 electron. In our tests an imbalance of under 0.2 electron followed the gradient poorly.", "Where the asymmetry is near 1, Vzz's sign and axis say little.", "The remaining notes are on the crystal's structure and ground state.", "Its volume ends 6% smaller and its cell's a ends 6% shorter than in the measured structure from which it began. The calculation leaves out thermal and zero-point expansion."]}, "run_times": {"this_property": ["r²SCAN+rVV10 single point with electric field gradients (62 atoms, 80 k-points): 22 s on 16 vCPUs (Intel Xeon).", "r²SCAN+rVV10 single point (62 atoms, 80 k-points): 53 s on 16 vCPUs (Intel Xeon).", "Together these used 20 vCPU-minutes."]}}